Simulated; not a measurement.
{"formula": "CaMo6S8", "space_group": "R-3", "property": "Bader charges", "method": {"name": "r²SCAN, with Bader's analysis of the density", "program": "our DFT code", "known_error": "In our tests on over 100 crystals, our DFT code's and VASP's mean charges of an element differed by 0.01 e in the median, and by about 0.3 e at most, in perchlorates, where our DFT code's match a calculation with all the electrons."}, "notes": ["Sites are numbered by element in the order of the structure's list, and are given only where an element's atoms differ by 0.05 e or more.", "A Bader charge is not an oxidation state: in a salt it's usually smaller, and in an alloy it also counts how the atoms share the space.", "Our own script averages the atoms' charges, and gives any maximum of the density on a bond between two like atoms of a non-metal or metalloid to those atoms.", "Electrons between the atoms, as in an electride, count as an atom's unless the density has a maximum there."], "values": {"mean_charges_e": {"Ca": 1.58, "Mo": 1.02, "S": -0.96}, "charges_of_unlike_sites_e": {"S1": -0.92, "S2": -0.98}, "mean_basin_volumes_Å3": {"Ca": 14.2, "Mo": 13.2, "S": 23.4}}, "structure": {"cell": {"a": 9.242, "c": 11.374}, "sites": [["Ca", "3a", 0, 0, 0], ["Mo", "18f", 0.0158, 0.1728, 0.4024], ["S", "6c", 0, 0, 0.2396], ["S", "18f", 0.0068, 0.3777, 0.251]], "relaxed_in": "r²SCAN", "starting_structure": "a calculated one from the Materials Project"}, "ground_state": {"method": "r²SCAN", "program": "our DFT code", "energy_above_hull_meV_per_atom": 0, "magnetic_order": "none"}, "notes_on_the_results": {"notes": ["The remaining notes are on the crystal's structure and ground state.", "The ground state's Fermi level lies about 0.3 eV below a gap of about 1.3 eV, with 2 holes between them for every 15 atoms."]}, "run_times": {"this_property": ["Our DFT code, r²SCAN single point with Bader charges (15 atoms, 324 k-points): 11 s on 16 vCPUs (AMD EPYC)."]}}